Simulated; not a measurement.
{"formula": "Mg3CrRh4", "space_group": "P4/mmm", "property": "altermagnetism and spin splitting", "method": {"name": "r²SCAN", "program": "dft", "known_error": "Its classing of a given order agreed with a second analysis for all 137 antiferromagnets in our tests, so it is as sure as the calculated order and structure."}, "notes": ["In the calculated order, spins are opposed in all of the Cr–Cr pairs at 4.32 Å and in none at 6.11 Å. The real crystal's pattern can be another.", "The remaining notes are on the crystal's structure and ground state.", "r²SCAN puts the magnetic metals Cr, Fe and Co too low in energy beside many of their compounds, so one that has been made can seem unstable, most of all where that element is among its competing phases.", "r²SCAN can give a metal moments that are too large, or that the real one lacks, and can choose the wrong order."], "values": {"is_altermagnet": false, "largest_spin_moment_within_a_sphere_μB": 2.68}, "structure": {"cell": {"a": 4.318, "c": 6.154}, "sites": [["Mg", "1a", 0, 0, 0], ["Mg", "1b", 0, 0, 0.5], ["Mg", "1c", 0.5, 0.5, 0], ["Cr", "1d", 0.5, 0.5, 0.5], ["Rh", "4i", 0, 0.5, 0.2584]], "relaxed_in": "r²SCAN", "starting_structure": "a guess, made by putting other elements into another crystal's structure, and relaxing or resizing it with learned potentials"}, "ground_state": {"method": "r²SCAN", "program": "dft", "energy_above_hull_meV_per_atom": 6, "magnetic_order": "antiferromagnetic"}, "notes_on_the_results": {"notes": ["It isn't an altermagnet, since a translation takes one spin's atoms to the other's, which makes the two spins' bands the same at every k-point. None of the orders that were searched is one.", "The remaining notes are on the crystal's structure and ground state.", "The crystal lies 6 meV per atom above another structure of this formula, one from our own calculations in space group P4/mmm too but with its atoms arranged differently."]}}